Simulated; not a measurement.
{"formula": "HgCdTe2", "space_group": "P-4m2", "property": "point defect", "of": {"defect": "Li on Hg's site"}, "method": {"name": "HSE06 supercell at one k-point, with the atoms held where r²SCAN+rVV10 left them after a search in PBEsol, and corrected for its size", "program": "VASP 6.6.1, with our DFT code for the band gap and the permittivities, and pydefect 0.10.1 for the correction", "known_error": "Only two deep acceptors' levels were checked, which were 0.06 and 0.13 eV deeper than measured."}, "notes": ["A shallow level's depth isn't the hybrid's own, since the model takes its mass and permittivity from the study in r²SCAN.", "The remaining notes are on the crystal's structure and ground state.", "The ground state's two gaps alone don't show whether spin–orbit coupling has inverted the bands.", "With spin–orbit coupling a gap in r²SCAN+rVV10 is usually too narrow, unless the bands are inverted, so it needn't be nearer the real one than the gap without."], "caution": "Some of these results are doubtful; see the notes after them.", "structure": {"cell": {"a": 4.615, "c": 6.511}, "sites": [["Hg", "1a", 0, 0, 0], ["Cd", "1c", 0.5, 0.5, 0.5], ["Te", "2g", 0, 0.5, 0.2511]], "relaxed_in": "r²SCAN+rVV10", "starting_structure": "an ordered model of a disordered alloy, made by putting other elements into a structure from the Materials Project or the Crystallography Open Database and relaxing it with the learned potential PET-OMat"}, "values": {"host_band_gap_eV": 0.72, "stable_charges": [0, -1], "transition_levels": [{"charges": "0/-1", "above_valence_band_eV": 0.02, "below_conduction_band_eV": 0.7, "kind": "shallow acceptor"}]}, "ground_state": {"method": "r²SCAN+rVV10", "program": "our DFT code", "energy_above_hull_meV_per_atom": 5, "magnetic_order": "none"}, "notes_on_the_results": {"notes": ["Charges from +1 to −1 were calculated, in a supercell of 48 atoms whose images lie 12.2 Å apart. There, at one mean-value k-point, away from Γ, VASP relaxed eight defect structures with PBEsol, and then, with r²SCAN+rVV10, the best at each charge that the defect held. A relaxation stops, often at its first step in the second functional, once it is predicted to gain under 4 meV more in the first or 8 meV in the second, and that gain is counted. One that runs out of steps may have up to 50 meV left. The size correction (after Kumagai and Oba) uses a static permittivity of 15.3 to 17.5 by axis. Across a direct gap of only 0.34 eV that permittivity may be too large, and so the correction too small.", "VASP then ran HSE06 on three of the defect's structures and on the perfect cell, with the atoms held. Those are the states that were stable in r²SCAN or might become so, and the hybrid hasn't tested any other charge. The valence-band top is the perfect cell's highest level, moved by r²SCAN's step from its k-point to the true top, and the gap of 0.7 eV is HSE06's by our DFT code. These values leave out spin–orbit coupling, which narrows the ground state's gap by 0.24 eV.", "As the Fermi level rises through the gap, the defect's charge goes from 0 to −1. (0/−1) is shallow: no deeper state of its hole was found, and a hydrogen-like model with a calculated band mass of 0.34 free-electron masses binds it by roughly 0.016 eV. No positive state was found to be stable in the gap (though the crossing (+1/−1) lies only 0.02 eV inside the valence band).", "Counting from the valence-band top, the study from r²SCAN+rVV10's energies, in the same gap, has (0/−1) shallow, about 0.016 eV from the valence-band top by a hydrogen-like model.", "At a charge of −1, it has 4 Te at 2.74 Å, where Hg had 4 Te at 2.83 Å.", "In HSE06 some of the charge is in a band at a charge of 0, so that state is left out.", "These further numbers aren't settled. A state at a charge of 0 isn't counted, since some of the charge is in a band. If it is counted, then by HSE06's own states, at +1, 0 and −1, (0/−1) lies 0.05 eV above the valence-band top. The energy of so spread a hole depends on the cell. At its one k-point, the perfect crystal's highest filled level lies 0.11 eV below the valence-band top, and the hole gains up to 0.08 eV by exchange with itself.", "Places off the site weren't searched at a charge of −1, and so small an ion may lie lower at one. Only the nearest neighbours are listed, so longer bonds may be left out.", "Another form of this crystal is 1 meV per atom lower, so this one may be unstable to a distortion that this supercell can't hold.", "The remaining notes are on the crystal's structure and ground state.", "In r²SCAN+rVV10, a gap as narrow as this crystal's is often half the real one, or less."]}, "run_times": {"this_property": ["Our DFT code, r²SCAN single point, 2 runs (4 atoms): 6 s (64 k-points) and 9 s (256 k-points) on 4 vCPUs (AMD EPYC).", "Our DFT code, r²SCAN single point with band energies, 4 runs (4 atoms): from 7 s (150 k-points, bands at 3 k-points) to 12 s (150 k-points, bands at 90 k-points) on 4 vCPUs (AMD EPYC), summing to 34 s.", "Our DFT code, HSE06 single point (4 atoms, 108 k-points): 16 s on 16 vCPUs (AMD EPYC).", "Our DFT code, r²SCAN DFPT Γ-point phonons, permittivity and Born charges with their ground state (4 atoms, 256 k-points, 1,372-point k-mesh for the density and further k-points of its own for the field's response): 25 s on 16 vCPUs (AMD EPYC).", "pydefect, finite-size charge corrections, 9 runs: 2 to 3 s each on 4 vCPUs (AMD EPYC), summing to 21 s.", "Its runs, timed or not, include those on the perfect crystal, and the semilocal search for the defect's structures."]}}